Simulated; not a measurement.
{"formula": "CaNiAl9", "space_group": "P6_3/mmc", "property": "optical response and colour of a metal", "method": {"name": "r²SCAN", "program": "dft", "known_error": "In our tests on 21 metals, its reflectance near 633 nm missed the measured one by 4 percentage points in the median, but by 19 to 28 in copper, TiN and AuAl₂, and in an earlier test by 38 in VN."}, "notes": ["The spectrum is that of independent particles, without local fields or spin–orbit coupling. The free electrons' damping isn't calculated, but taken as 0.1 eV. The transitions between bands are smeared by 0.1 eV, and their lifetimes, which would smooth peaks and dips, are left out.", "A reflectance is a flat surface's at normal incidence, and the colour is that of its mirror reflection in daylight. They and ε are means over polarisations. The film is free-standing and has that mean ε, and the sunlight is AM1.5G. The sphere is far smaller than the wavelength, and a value for a range is a mean over photon energy. The dip is the lowest clear local minimum from 390 to 750 nm, and its place is only rough.", "The lowest plasmon is taken as the first energy at which ε₁ rises through zero with an ε₂ under 2, or under 5 if that zero is sharp. The strongest peak of energy loss can lie far higher. Over 8 eV ε₁ often grazes zero, so the plasmon can be many eV wide, and another zero could have counted. Its energy hasn't been tested against measurement."], "values": {"unscreened_plasma_energy_of_free_electrons_eV": 4.73, "least_unscreened_plasma_energy_over_polarisations_eV": 4.57, "polarisation_of_plasmon_and_onset": "none, as they are those of the mean ε", "lowest_plasmon_eV": 15.15, "interband_onset_eV": null, "reflectance_percent": {"450 nm": 75, "550 nm": 69, "633 nm": 69, "650 nm": 69}, "permittivity_at_633_nm": {"ε1": -14, "ε2": 39}, "dip_in_reflectance": {"wavelength_nm": 720, "reflectance_percent": 67}, "interband_ε2": {"0.5 eV": 75, "0.75 eV": 74, "1 eV": 57, "1.25 eV": 61, "1.5 eV": 49, "2 eV": 37, "3 eV": 17, "5 eV": 4.1}, "plasmonic_quality_−ε1/ε2_at_633_nm": 0.35, "colour_CIELAB": {"L*": 87, "a*": 1, "b*": -4, "C*": 4}, "sunlight_absorbed_by_an_opaque_piece_percent": 29, "daylight_through_a_10_nm_film_percent": 11, "width_of_hyperbolic_range_eV": 0.0, "absorption_of_a_small_sphere_in_water_um2_per_um3": {"400 to 700 nm": 7.6, "700 to 1350 nm": 2.9}, "mean_interband_ε2_from_800_to_2500_nm": 64}, "structure": {"cell": {"a": 7.516, "c": 7.907}, "sites": [["Ca", "2b", 0, 0, 0.25], ["Ni", "2c", "1/3", "2/3", 0.25], ["Al", "6h", 0.5229, 0.0458, 0.25], ["Al", "12k", 0.2088, 0.4176, 0.0163]], "relaxed_in": "r²SCAN", "starting_structure": "a calculated one from the Materials Project"}, "ground_state": {"method": "r²SCAN", "program": "dft", "energy_above_hull_meV_per_atom": 2, "magnetic_order": "none"}, "notes_on_the_results": {"notes": ["The free electrons' plasma energy is 4.73 eV (4.6 across c and 5.0 along c). The mean ε₁ first rises through zero at 1.06 eV, but with an ε₂ of 57 that is too damped to count as a plasmon. The lowest zero that is sharp, or has little loss, is the plasmon at 15.15 eV.", "The mean ε₂ of the transitions between bands is already over 1 at 0.3 eV, the lowest energy that is looked at, so no onset is given. A clear window, in which it stays under 1 just above the plasmon, is looked for only where the plasmon lies under 5 eV.", "At 633 nm, by axis, ε is −20 + 44i across c and −0.56 + 29i along c. Depending on the polarisation, it reflects 74% across c and 60% along c, a contrast of 14 points.", "The absorption of a small sphere of it in water has no strong, clear peak between 0.5 and 5 eV, but rises to 68 μm² per μm³ by 5 eV. The sphere's plasmon needs ε₁ near −3.5 and a small ε₂.", "From 2.01 eV to 2.48 eV, ε₁ is negative for one polarisation and positive for another, and that is the widest of several such stretches. But to count as hyperbolic it has to be larger in size than ε₂ in both, and no such range is 0.05 eV wide. Within that stretch it comes nearest at 2.36 eV, where ε is −21 + 29i across c and 3.5 + 33i along c."]}, "run_times": {"this_property": ["r²SCAN single point with independent-particle optics (22 atoms, 6×6×6 k-mesh, 134 empty bands): 15 min on 4 vCPUs (AMD EPYC)."]}}